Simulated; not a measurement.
{"formula": "WMnIr6", "space_group": "P4/mmm", "property": "plasma frequency and Fermi velocity", "method": {"name": "r²SCAN", "program": "The DFT code and BoltzTraP2 26.3.1", "known_error": "In our tests on 28 metals, its plasma frequencies missed the measured ones by 13% in the median and were mostly too high, most of all in the magnets Fe and FeSn, at 1.7 and 2.6 times the measured."}, "notes": ["BoltzTraP2 interpolated the bands from 7776 irreducible k-points. The sums over the Fermi surface are at 300 K, without spin–orbit coupling. The plasma frequency is Drude's, unscreened. All electrons are taken to have one mean free path λ, which isn't calculated. Correlations that make electrons heavier are left out.", "These are the figures of the magnetic order that is given, and can change much with that order.", "The remaining notes are on the crystal's structure and ground state.", "r²SCAN can give a metal moments that are too large, or that the real one lacks, and can choose the wrong order."], "values": {"plasma_frequency_eV": 5.37, "rms_fermi_velocity_1e5_m_per_s": 5.3, "resistivity_times_mean_free_path_1e-16_ohm_m2": 10.1, "lowest_plasma_frequency_eV": 4.76, "highest_plasma_frequency_eV": 5.65, "resistivity_times_mean_free_path_along_best_axis_1e-16_ohm_m2": 9.25, "resistivity_times_mean_free_path_along_worst_axis_1e-16_ohm_m2": 12.3, "spin_polarisation_of_current_percent": 9}, "structure": {"cell": {"a": 5.443, "c": 3.85}, "sites": [["W", "1a", 0, 0, 0], ["Mn", "1c", 0.5, 0.5, 0], ["Ir", "2f", 0, 0.5, 0], ["Ir", "4k", 0.2478, 0.2478, 0.5]], "relaxed_in": "r²SCAN", "starting_structure": "a calculated one from the Alexandria database"}, "ground_state": {"method": "r²SCAN", "program": "dft", "energy_above_hull_meV_per_atom": 0, "magnetic_order": "ferromagnetic"}, "notes_on_the_results": {"notes": ["The plasma frequency is 5.65 eV in the ab plane and 4.76 along c, with a root mean square of 5.37.", "The resistivity times λ is 9.25 × 10⁻¹⁶ Ω m² in the ab plane and 12.3 along c, with a harmonic mean of 10.1.", "The mean plasma frequency is 3.97 eV for the majority spin and 3.62 eV for the minority spin, which add in squares. In these sums the two spins have 0.37 and 0.19 states per eV and atom, with root-mean-square velocities of 4.82 and 6.15 × 10⁵ m/s. With one relaxation time, the current's spin polarisation is 9%, in favour of the majority spin."]}, "run_times": {"this_property": ["r²SCAN single point with band energies, 30 runs (8 atoms, 896 k-points, spin-polarised): from 14 s (bands at 180 k-points) to 38 s (bands at 555 k-points) on 16 vCPUs (AMD EPYC), summing to 12 min.", "BoltzTraP2, band interpolation and Boltzmann transport, 5 runs (8 atoms, 17 bands): from 12 s (80 irreducible k-points) to 76 s (2,873 irreducible k-points) on 4 vCPUs (AMD EPYC), summing to 2.3 min.", "BoltzTraP2, band interpolation and Boltzmann transport (8 atoms, 17 bands, 7,776 irreducible k-points): 5.3 min on 32 vCPUs (Intel Xeon).", "Together these used 6.2 vCPU-hours."]}}